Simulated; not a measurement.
{"property": "core-level binding energies and their shifts (XPS)", "surface": "α-cristobalite SiO₂(101) with 4.9 single silanols per nm²", "species": "What this step leaves on the surface.", "step": "Alkene elimination, on α-cristobalite SiO₂(101) with 4.9 single silanols per nm²: first SiH₂(NEt₂)₂ binds at O–H and loses NEt₂ as HNEt₂; and in this step the grafted group's NEt₂ loses an alkene", "equation": "O–SiH₂(NEt₂)* → O–SiH₂(NHEt)* + CH₂=CH₂", "notation": "A star marks what is bound to the surface. The atoms before a grafted atom count the surface's hydrogens that its ligands have taken, and it may be bonded to more. NEt₂ is diethylamido.", "molecules": ["SiH₂(NEt₂)₂, bis(diethylamino)silane (BDEAS)"], "structure_from": "r²SCAN+rVV10 in our DFT code relaxed it, after a search with a learned potential. In that functional the step's energy is +0.89 eV, where a negative one is downhill. That doesn't show that the step occurs, and the product may have lower forms.", "series": ["Core levels after a step on several surfaces: first SiH₂(NEt₂)₂ binds at X–H and loses NEt₂ as HNEt₂; and in this step the grafted group's NEt₂ loses an alkene, changing the surface", "Core levels after a step on α-cristobalite SiO₂(101) with 4.9 single silanols per nm²: first SiH₂L₂ binds at O–H and loses L as HL; and in this step the grafted group's L loses an alkene, changing the ligand L"], "slab": "The slab was cut from the bulk crystal, with two sheets of tetrahedra. Its lowest layers are held at the bulk's places, and their cut bonds are capped with H. Its top was annealed with the learned potential PET-MAD-S 1.6, and r²SCAN+rVV10 then chose among several forms. Here its cell has 64 O, 33 Si, 23 H, 2 C and N in all, on 1.63 nm², which makes 0.61 of the added species per nm².", "definition": "A binding energy is the energy that takes one electron out of that atom's core shell, with the other electrons relaxed and the nuclei held, as in the main line of an X-ray photoelectron spectrum (XPS). It counts from the clean face's vacuum level, with the substrate's own lines held where they are on the clean face, as spectra are aligned in practice. A measured spectrum counts from the sample's Fermi level, and so lies several eV lower, so it's the distances between the lines here, the substrate's included, that compare with one. A shift is this line less the other, so that a positive one is a higher binding energy. Its initial-state part is the change in the depth of the shell's Kohn–Sham level without a hole, and its final-state part is the rest, which is negative where the hole is better screened. Satellites, multiplets and vibrations are left out.", "method": "Plane-wave PAW DFT in VASP 6.6.1, in r²SCAN, HSE06 and PBEsol, all on that one structure, with a cutoff of 450 eV, real-space projectors, Gaussian smearing of 0.05 eV, the Γ point, and the Coulomb kernel cut off across the vacuum. The PAW files are O, Si_GW, H, C and N_GW. Each energy is the difference of two self-consistent total energies, with and without the hole (ΔSCF). The hole is spherical and has no spin, and the rest of the core is frozen. The runs have no spin. The electron leaves the slab. Our own classical correction turns the thin slab, with a hole in every cell, into a thick solid with one hole. It treats the hole as a charge in a layered dielectric (after Komsa and Pasquarello, Phys. Rev. Lett. 110, 095505, 2013), whose permittivity is the slab's own answer to a field in r²SCAN. With a hole the bands' fillings are held, with few or no empty bands, so VASP's warnings of too few bands and of their order are expected. The energy is minimised until a step gains under 3 meV, or for at most 16 steps (twice, if those still gain over 30), in PBEsol from the ground state's orbitals, and then in each other functional from the last one's. That aims at the state which grows out of the ground state, though where the hole pulls an empty level down, electrons can drift into it. Charges are Bader's, from critic2, and count the hole's own. They're only a rough guide to a shift, since a hole makes its atom's basin swell, and the border between two atoms of one element moves easily. So a species' gain of Bader electrons overstates what the hole draws from the slab, most of all where its atom is bonded to the surface. A bond here is a distance within about 0.4 Å of the sum of two covalent radii. For H that is 0.3 Å, so a line's fragment may be named without an H that bridges to the surface.", "scale": "The calculation gives only differences, so each functional is made to match one measured line of each element, which no shift depends on: Si 2p3/2 at 107.1 eV in SiH4 gas (our estimate from the 107.3 eV that Ozaki et al., 2016 give for Si 2p, which we take for the doublet's centre); N 1s at 405.52 eV in NH3 gas (as given by Jana and Herbert, 2023); C 1s at 290.84 eV in CH4 gas (as given by Wang and Chong, 2025); O 1s at 539.9 eV in H2O gas (as given by Ozaki et al., 2016).", "known_errors": "Our lab check was on OH, water and small molecules on oxides, half of them on TiO₂. r²SCAN missed 14 measured shifts between two lines of one element in one sample by 0.30 eV on average, or 11% of their mean size (HSE06 by 0.31 eV and PBEsol by 0.29 eV), and by 1.1 at most, and had the right sign in 14 of the 14 of 0.2 eV or more. It missed 4 distances between lines of unlike elements by 0.34 eV on average, or 0.16% (HSE06 by 0.26 eV and PBEsol by 0.53 eV), and by 0.5 at most. That met our own marks. It had no case like this one, with such a species on this sort of substrate, so these values' errors may be larger. On the molecules by which we chose the PAW files, r²SCAN's shifts differed on average from those of all-electron PySCF, whose whole core relaxes, by 0.18 eV for Si (7%; 6 molecules; 0.11 eV in the final-state part alone), 0.04 eV for N (1%; 8 molecules; 0.02 eV in the final-state part alone), 0.05 eV for C (1%; 10 molecules; 0.03 eV in the final-state part alone) and 0.03 eV for O (2%; 8 molecules; 0.05 eV in the final-state part alone). In tests on a few insulators and semiconductors, a line moved by 0.03 eV on average and 0.16 at most with the holes twice as far apart, at the same coverage (21 holes, in PBEsol); by 0.03 eV on average and 0.10 at most with a thicker slab (9 holes, in PBEsol); by 0.01 eV on average and 0.08 at most with a finer k-mesh (15 holes, in PBEsol); by 0.03 eV on average and 0.13 at most with a cutoff of 600 eV and exact projectors (9 holes, in r²SCAN). Between our thin slabs of one compound, the distance of the substrate's own lines from each other varies by up to about 0.4 eV (0.7 in SrTiO₃). No shift of a surface species from a free molecule was checked against measurements, and such a one also has the error of the face's vacuum level. The lines are for this coverage, and include the field of the species in the other cells. In three PBEsol tests outside metals, a quarter of the coverage moved a line by 0.14 to 0.37 eV, or 14 to 27% of the species' change to the vacuum level. A line also depends on its structure: bonds 0.02 Å shorter moved one molecule's Hf 4f by 0.22 eV.", "substrate": {"about": "Its own lines are of a hole on one atom near the clean slab's middle, which is only 4 Å under its outermost atoms, moved by their initial-state shifts to the mean of that element's atoms there.", "binding_energy_eV": {"Si 2p3/2": {"r²SCAN": 108.64, "HSE06": 108.69, "PBEsol": 108.4}, "O 1s": {"r²SCAN": 537.97, "HSE06": 537.95, "PBEsol": 537.94}}, "electronic_permittivity_in_the_slab's_middle_in_r²SCAN": 2.2, "change_of_the_vacuum_level_from_the_clean_face's_in_r²SCAN_eV": -0.37}, "lines": [{"line": "Si 2p3/2", "atom": "Si1", "which_is": "Si in C2H8NSi, bonded to 2 H and N, and to O of the surface", "atoms_like_it_with_itself": 1, "bond_lengths_ang": {"H": [1.48, 1.48], "N": [1.74], "surface O": [1.62]}, "height_over_the_clean_face's_outermost_heavy_atom_ang": 1.5, "binding_energy_eV": {"r²SCAN": 107.49, "HSE06": 107.52, "PBEsol": 107.38}, "shifts": [{"from": "the substrate's own line", "eV": {"r²SCAN": -1.15, "HSE06": -1.17, "PBEsol": -1.02}, "initial-state_part_in_r²SCAN_eV": -1.09, "final-state_part_in_r²SCAN_eV": -0.06}, {"from": "free SiH2(NEt2)2's Si bonded to 2 H and 2 N", "eV": {"r²SCAN": 1.37, "HSE06": 1.36, "PBEsol": 1.32}, "initial-state_part_in_r²SCAN_eV": 1.58, "final-state_part_in_r²SCAN_eV": -0.21}], "in_r²SCAN": {"bader_charge_without_and_with_the_hole_e": [2.9, 2.57], "species'_gain_of_bader_electrons_with_the_hole": 0.23, "correction_for_the_hole's_images_already_included_eV": 2.21}}, {"line": "N 1s", "atom": "N2", "which_is": "N in C2H8NSi, bonded to H, C and Si", "atoms_like_it_with_itself": 1, "bond_lengths_ang": {"H": [1.02], "C": [1.48], "Si": [1.74]}, "hydrogen_bonds": ["accepted from O, 1.68 Å from the H", "donated to O, 2.22 Å from the H"], "height_over_the_clean_face's_outermost_heavy_atom_ang": 1.2, "binding_energy_eV": {"r²SCAN": 404.36, "HSE06": 404.4, "PBEsol": 404.45}, "shifts": [{"from": "free SiH2(NEt2)2's N bonded to 2 C and Si", "eV": {"r²SCAN": 0.83, "HSE06": 0.83, "PBEsol": 0.74}, "initial-state_part_in_r²SCAN_eV": 1.11, "final-state_part_in_r²SCAN_eV": -0.28}], "in_r²SCAN": {"bader_charge_without_and_with_the_hole_e": [-1.57, -1.35], "species'_gain_of_bader_electrons_with_the_hole": 0.14, "correction_for_the_hole's_images_already_included_eV": 2.2}}, {"line": "C 1s", "atom": "C3", "which_is": "C in C2H8NSi, bonded to 2 H, N and C", "atoms_like_it_with_itself": 1, "bond_lengths_ang": {"H": [1.09, 1.1], "N": [1.48], "C": [1.52]}, "height_over_the_clean_face's_outermost_heavy_atom_ang": 2.4, "binding_energy_eV": {"r²SCAN": 291.7, "HSE06": 291.74, "PBEsol": 291.69}, "shifts": [{"from": "free SiH2(NEt2)2's C bonded to 2 H, N and C", "eV": {"r²SCAN": 0.54, "HSE06": 0.54, "PBEsol": 0.51}, "initial-state_part_in_r²SCAN_eV": 0.91, "final-state_part_in_r²SCAN_eV": -0.37}], "in_r²SCAN": {"bader_charge_without_and_with_the_hole_e": [0.35, -0.71], "species'_gain_of_bader_electrons_with_the_hole": 0.09, "correction_for_the_hole's_images_already_included_eV": 2.3}}, {"line": "C 1s", "atom": "C4", "which_is": "C in C2H8NSi, bonded to 3 H and C", "atoms_like_it_with_itself": 1, "bond_lengths_ang": {"H": [1.09, 1.09, 1.09], "C": [1.52]}, "height_over_the_clean_face's_outermost_heavy_atom_ang": 1.9, "binding_energy_eV": {"r²SCAN": 290.48, "HSE06": 290.5, "PBEsol": 290.46}, "shifts": [{"from": "free SiH2(NEt2)2's C bonded to 3 H and C", "eV": {"r²SCAN": 0.28, "HSE06": 0.28, "PBEsol": 0.24}, "initial-state_part_in_r²SCAN_eV": 0.67, "final-state_part_in_r²SCAN_eV": -0.39}], "in_r²SCAN": {"bader_charge_without_and_with_the_hole_e": [0.06, -1.08], "species'_gain_of_bader_electrons_with_the_hole": 0.06, "correction_for_the_hole's_images_already_included_eV": 2.27}}, {"line": "O 1s", "atom": "O5", "which_is": "surface O bonded to Si, and to Si of the species", "atoms_like_it_with_itself": 1, "bond_lengths_ang": {"Si": [1.6], "species Si": [1.62]}, "height_over_the_clean_face's_outermost_heavy_atom_ang": 0.1, "binding_energy_eV": {"r²SCAN": 538.0, "HSE06": 537.95, "PBEsol": 538.0}, "shifts": [{"from": "the substrate's own line", "eV": {"r²SCAN": 0.03, "HSE06": 0.0, "PBEsol": 0.06}, "initial-state_part_in_r²SCAN_eV": -0.04, "final-state_part_in_r²SCAN_eV": 0.07}], "in_r²SCAN": {"bader_charge_without_and_with_the_hole_e": [-1.63, -0.9], "correction_for_the_hole's_images_already_included_eV": 2.1}}], "agreement_of_the_functionals": {"shifts_whose_sign_they_agree_on": 5, "shifts_whose_sign_they_disagree_on": 0, "other_shifts_within_0.1_eV_of_zero_in_one_or_more": 1, "their_mean_span": "0.07 eV, or 10% of the shifts' mean size"}, "clean_face's_top_atoms'_binding_energies_in_r²SCAN_eV": ["O bonded to H and Si, 0.3 Å deep: 538.52", "Si bonded to 4 O, 1.4 Å deep: 108.74", "O bonded to 2 Si, 1.3 Å deep: 538.13", "Si bonded to 4 O, 1.8 Å deep: 108.64", "O bonded to 2 Si, 1.9 Å deep: 538.04", "Si bonded to 4 O, 2.3 Å deep: 108.73", "O bonded to 2 Si, 2.9 Å deep: 537.98", "Si bonded to 4 O, 2.9 Å deep: 108.63"], "structure": {"about": "In Å, with z along the outward normal. The atoms with lines are numbered, and the rest of the species and the slab's nearest atoms follow.", "cell_ang": [[12.857, 0.0, 0.0], [-2.052, 12.692, 0.0], [0.0, 0.0, 22.0]], "atoms": ["Si1 0.00 0.00 0.00", "N2 -1.20 -1.23 -0.28", "C3 -1.98 -1.76 0.85", "C4 -3.05 -2.72 0.36", "O5 0.66 0.36 -1.44", "H -0.81 -1.99 -0.84", "H 1.09 -0.44 0.90", "H -0.71 1.16 0.59", "H -2.59 -3.57 -0.16", "H -3.74 -2.23 -0.33", "H -3.63 -3.12 1.20", "H -2.45 -0.91 1.36", "H -1.34 -2.26 1.58", "Si 0.77 1.02 -2.89", "H -2.31 -0.43 -1.25", "O 0.77 -3.23 -1.77", "O 2.00 2.06 -2.86", "O 0.98 -0.13 -4.02", "O -0.60 1.80 -3.26", "O -2.95 0.05 -1.87", "H 1.67 -3.08 -1.46", "O -2.26 -2.04 -3.37", "O -3.43 -4.40 -2.84", "H -3.03 2.43 -1.45", "Si 0.63 -3.84 -3.28", "Si -3.10 -0.66 -3.32", "O -0.91 -4.22 -3.56", "O 3.16 -1.33 -3.28"]}, "run_times": ["the ground state of a slab in VASP, in PBEsol and then r²SCAN and then HSE06, with its answer to a field (123 atoms): 1,317 s on 16 vCPUs (AMD EPYC).", "a core hole of a slab in VASP, in PBEsol and then r²SCAN and then HSE06, 5 runs (123 atoms): 549 to 961 s each on 16 vCPUs (AMD EPYC, Intel Xeon)."]}